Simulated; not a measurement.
{"formula": "CuAuGa2O4", "space_group": "P-6m2", "property": "band gap", "method": {"name": "HSE06, without phonons or spin–orbit coupling, but for the values that name the coupling", "program": "dft", "known_error": "In our tests on 80 compounds of Cu or Ag, HSE06 missed the measured gap by 0.35 eV on average, and was usually too narrow."}, "notes": ["The change that spin–orbit coupling makes to the gap is from HSE06 made self-consistent with it.", "The remaining notes are on the crystal's structure and ground state.", "r²SCAN binds monovalent Cu in oxides too weakly against divalent Cu and the metal, by about 0.1 eV for each Cu atom in our test against measurement. So it makes Cu₂O unstable against CuO and Cu, though the real one is stable."], "structure": {"cell": {"a": 2.986, "c": 11.879}, "sites": [["Cu", "1a", 0, 0, 0], ["Au", "1d", "1/3", "2/3", 0.5], ["Ga", "2i", "2/3", "1/3", 0.2402], ["O", "2g", 0, 0, 0.1556], ["O", "2h", "1/3", "2/3", 0.3236]], "relaxed_in": "r²SCAN", "starting_structure": "a calculated one from the Open Quantum Materials Database"}, "values": {"band_gap_eV": 1.49, "gap_type": "indirect", "valence_top_at": "L", "conduction_bottom_at": "Γ", "least_direct_gap_eV": 2.9, "least_direct_gap_at": "M", "band_gap_with_spin_orbit_eV": 1.38, "least_direct_gap_with_spin_orbit_eV": 2.61}, "ground_state": {"method": "r²SCAN", "program": "dft", "energy_above_hull_meV_per_atom": 77, "band_gap_eV": 0.68, "band_gap_with_spin_orbit_eV": 0.59, "magnetic_order": "none"}, "run_times": {"this_property": ["HSE06 single point with band energies (8 atoms, 243 k-points, bands at 4 k-points): 27 s on 16 vCPUs (AMD EPYC).", "HSE06 single point (8 atoms, 72 k-points): 7 s on 16 vCPUs (AMD EPYC).", "HSE06+SOC single point (8 atoms, 72 k-points): 36 s on 16 vCPUs (AMD EPYC).", "Together these used 19 vCPU-minutes."]}}